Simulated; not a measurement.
{"formula": "NbI5", "space_group": "P-1", "property": "refractive index and optical absorption", "method": {"name": "r²SCAN with spin–orbit coupling, by independent particles, with the shift that would give HSE06's gap without the coupling, and without excitons, local fields or phonons", "program": "dft", "known_error": "In our tests it missed 15 measured gaps of compounds of Tl, Pb or Bi by 0.4 eV on average, mostly too low, and eight refractive indices were 4% too high."}, "notes": ["Each transition is smeared by 0.1 eV, which limits how well an onset is placed.", "The onsets rest on HSE06's gap, which is too narrow in such crystals, and leave out excitons, which lower a real edge and so take back much of that error, or reverse it. In our two tests, that gap lay 0.3 and 0.4 eV above the measured edge of absorption.", "The remaining notes are on the crystal's structure and ground state.", "With spin–orbit coupling a gap in r²SCAN+rVV10 is usually too narrow, so it needn't be nearer the real one than the gap without."], "caution": "The crystal's structure or ground state is in some doubt; see the notes after the results.", "structure": {"cell": {"a": 7.031, "b": 7.623, "c": 10.353, "alpha": 108.98, "beta": 90.95, "gamma": 116.28}, "sites": [["Nb", "2i", 0.1069, 0.2231, 0.2236], ["I", "2i", 0.0759, 0.8129, 0.558], ["I", "2i", 0.1272, 0.6113, 0.85], ["I", "2i", 0.2479, 0.1897, 0.9542], ["I", "2i", 0.3167, 0.0052, 0.2507], ["I", "2i", 0.4606, 0.592, 0.3369]], "relaxed_in": "r²SCAN+rVV10", "starting_structure": "a measured one from the Crystallography Open Database"}, "values": {"refractive_index_at_long_wavelengths": 3.08, "electronic_permittivity": 9.49, "refractive_index_at_589_nm": 2.66, "refractive_index_at_589_nm_by_polarisation": {"at 30° from b": 2.49, "at 42° from c": 2.54, "at 48° from a": 3.06}, "birefringence_at_long_wavelengths": 0.433, "birefringence_at_589_nm": 0.572, "abbe_number": null, "onset_of_direct_absorption_at_1_per_μm_eV": 1.14, "onset_above_band_gap_eV": 0.12, "onset_of_direct_absorption_at_10_per_μm_eV": 1.39, "direct_absorption_at_589_nm_per_μm": 39, "efficiency_of_an_ideal_solar_cell_0.5_μm_thick_by_direct_absorption_percent": 28.3}, "ground_state": {"method": "r²SCAN+rVV10", "program": "dft", "energy_above_hull_meV_per_atom": 0, "magnetic_order": "none"}, "notes_on_the_results": {"notes": ["Every transition is moved up by 0.43 eV, which without the coupling would make the least direct gap 1.41 eV, as in HSE06. The coupling narrows r²SCAN's least direct gap by 0.27 eV, to 0.71 eV, which the shift makes 1.14 eV. It narrows r²SCAN's band gap by 0.28 eV, and the same change turns the 1.30 eV in HSE06 into 1.02 eV.", "Some polarisation reaches 1 per μm at 1.14 eV, and at 1.24 eV all of them do, a spread of 0.10 eV. The first polarisation lies at 27° from b and the last at 35° from c, 88° apart.", "Up to 8 eV, the mean ε₂, smoothed by 0.1 eV, has peaks of 12 at 1.8 eV and 4.6 at 4.1 eV.", "Light of 589 nm lies above the direct gap, so the index there is the real part of a complex one, which we haven't tested and which can change fast with the wavelength. The mean index doesn't rise from 656 nm to 486, where it is 3.20 and 2.16, so it has no Abbe number.", "Sunlight (AM1.5G) offers 47.1 mA/cm² above the band gap of 1.02 eV, of which a film 500 nm thick on a mirror, with no reflection at its front, absorbs 42.3 by direct transitions. With only the radiative loss of a perfect absorber with that gap, a film's efficiency would be 28.3%.", "Without the coupling, by the same functional and shift, absorption would reach 1 per μm at 1.41 eV, which is 0.11 eV above its band gap of 1.30 eV; at 589 nm the absorption would be 47 per μm and the index 2.81; a film's efficiency would be 29.8%.", "The remaining notes are on the crystal's structure and ground state.", "In our tests on crystals of molecules, so narrow a gap in r²SCAN+rVV10 was typically 25 to 40% narrower than HSE06's."]}, "run_times": {"this_property": ["r²SCAN single point (12 atoms, 24 k-points): 13 s on 4 vCPUs (AMD EPYC).", "r²SCAN single point (12 atoms, 90 k-points): 9 s on 16 vCPUs (AMD EPYC).", "r²SCAN single point with band energies, 3 runs (12 atoms, 60 k-points): from 9 s (bands at 15 k-points) to 19 s (bands at 190 k-points) on 16 vCPUs (AMD EPYC), summing to 39 s.", "HSE06 single point with band energies (12 atoms, 40 k-points, bands at 8 k-points): 35 s on 32 vCPUs (AMD EPYC).", "HSE06 single point (12 atoms, 40 k-points): 2.3 min on 32 vCPUs (AMD EPYC).", "r²SCAN+SOC single point with band energies (12 atoms, 48 k-points, with a search for the band edges over many further k-points): 40 s on 16 vCPUs (AMD EPYC).", "r²SCAN+SOC single point with independent-particle optics (12 atoms, 32 k-points, 256-point k-mesh for the optics, 372 bands): 7.4 min on 16 vCPUs (AMD EPYC).", "r²SCAN single point with independent-particle optics, 2 runs (12 atoms, 186 bands): 45 s (80 k-points, k·p interpolation between the k-points) and 71 s (32 k-points, 256-point k-mesh for the optics) on 16 vCPUs (AMD EPYC).", "Together these used 4.5 vCPU-hours."]}}